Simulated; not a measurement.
{"material": "amorphous Al₀.₉Be₀.₁O₁.₂₄N₀.₁₄ on GaN", "family": "amorphous insulators on GaN and silicon carbide", "design": {"channel": "GaN", "host": "Al", "guest": "Be", "share": 0.1, "nitrogen": 0.1}, "what": "one periodic stack of amorphous Al₀.₉Be₀.₁O₁.₂₄N₀.₁₄ and GaN(0001), with two interfaces", "formula": "Al51Be6Ga120H18N129O78", "method": "Quenched from the melt with the learned potential PET-MAD, and partly relaxed in r²SCAN with the channel's inner planes held. The barriers use this stack's line-up, HSE06 edges for the channel, and dielectric-dependent PBE0 edges for the vibrating glass. The channel is two mirrored halves, whose backs are capped with hydrogen and face each other across a gap.", "check_against_measurements": {"summary": "Barriers for holes were compared with 18 photoemission values from three groups, mostly of simple oxides on GaN. A change of insulator within one group's values was 0.63 eV off, against 1.03 eV for predicting no change, but among the metal oxides alone it was hardly better than predicting no change. Barriers for electrons failed the same check (1.6 eV off, no better than no change), and oxynitrides, the interface's own dipole and the other properties are unchecked.", "properties": {"barrier for holes": {"bar": "missed, with an error in a change of 0.63 eV, where 0.5 was allowed and predicting no change gives 1.03", "least_change_taken_as_resolved": "0.65 eV"}}, "failed": {"barrier for electrons": "an error in a change of 1.63 eV, against a bar of 0.50 and 1.60 for predicting no change"}}, "known_limit": "Against 12 measured cases on GaN and SiC, ten of this method's conduction edges were within about 0.8 eV, as often high as low. MgO's was about 3 eV too low, and that of an oxide of Al and Ti 1.5 eV too high. So a change in the barrier for electrons between insulators was no better than predicting none.", "caveats": ["By our own rule, a cell is partly crystallised if its cations' strongest Bragg peak is over half a perfect crystal's. Glassy ones have 0.15 to 0.4 of it, and some lie between.", "The hybrid's gaps of these glasses can miss those of real films by about 2 eV either way. Silica's is 9.9 eV against a measured 8.9 (Afanas'ev and Stesmans, 2000), and MgO's barriers on GaN are 2.3 eV for holes and 0.1 for electrons, against a measured 1.2 and 2.8 (Supardan and colleagues, 2019)."], "against_photoemission": "This very pair wasn't compared. In the check's Al₂O₃ on GaN, the insulator's conduction edge over the channel's valence edge is 0.13 eV above the median of 3 series of measurements (whose values span 0.8 eV), and the barrier for holes is within 0.1 eV of the median of 2 series of measurements (whose values span 0.8 eV). Nitrogen moves the valence edge, and this design may miss by another amount.", "quench_ps": 13.8, "partly_crystallised": false, "strongest_bragg_peak_of_the_cations": 0.295, "barriers_ev": {"electrons": 1.997, "holes": 1.378}, "r2scan_gap_at_one_k_point_ev": 1.989, "largest_force_left_ev_angstrom": 0.065, "structure_from_learned_potential": {"lattice_angstrom": [[9.567, 5.524, 0.0], [-9.567, 5.524, 0.0], [0.0, 0.0, 45.614]], "sites_fractional": [["Ga", 0.9994, 0.5011, 0.6134], ["Ga", 0.1634, 0.8355, 0.6148], ["Ga", 0.0021, 0.9997, 0.6144], ["Ga", 0.1567, 0.324, 0.6162], ["Ga", 0.3303, 0.6692, 0.6139], ["Ga", 0.332, 0.1754, 0.616], ["Ga", 0.509, 0.507, 0.6172], ["Ga", 0.6603, 0.8309, 0.6175], ["Ga", 0.4976, 0.0007, 0.6133], ["Ga", 0.6594, 0.3341, 0.6139], ["Ga", 0.8354, 0.672, 0.6135], ["Ga", 0.8333, 0.1728, 0.6158], ["N", 0.1644, 0.6689, 0.6], ["N", 0.3315, 0.0046, 0.6025], ["N", 0.1644, 0.1669, 0.6], ["N", 0.3311, 0.498, 0.6046], ["N", 0.4988, 0.8344, 0.6005], ["N", 0.4987, 0.3389, 0.5999], ["N", 0.6691, 0.674, 0.6007], ["N", 0.8297, 0.0008, 0.6042], ["N", 0.6643, 0.1685, 0.6007], ["N", 0.8303, 0.4999, 0.6019], ["N", 0.0001, 0.8348, 0.5992], ["N", 0.9979, 0.3348, 0.6001], ["Ga", 0.1664, 0.6673, 0.5577], ["Ga", 0.3327, 0.0009, 0.5587], ["Ga", 0.1668, 0.1669, 0.558], ["Ga", 0.3331, 0.4988, 0.5595], ["Ga", 0.5005, 0.8334, 0.5579], ["Ga", 0.4995, 0.3341, 0.558], ["Ga", 0.6666, 0.6677, 0.5582], ["Ga", 0.8324, 0.9996, 0.5593], ["Ga", 0.6669, 0.1672, 0.558], ["Ga", 0.8328, 0.4998, 0.5582], ["Ga", 0.0002, 0.8337, 0.5574], ["Ga", 1.0, 0.3332, 0.5579], ["N", 0.0, 0.5, 0.5441], ["N", 0.1667, 0.8333, 0.5441], ["N", 0.0, 0.0, 0.5441], ["N", 0.1667, 0.3333, 0.5441], ["N", 0.3333, 0.6667, 0.5441], ["N", 0.3333, 0.1667, 0.5441], ["N", 0.5, 0.5, 0.5441], ["N", 0.6667, 0.8333, 0.5441], ["N", 0.5, 0.0, 0.5441], ["N", 0.6667, 0.3333, 0.5441], ["N", 0.8333, 0.6667, 0.5441], ["N", 0.8333, 0.1667, 0.5441], ["Ga", 0.0, 0.5, 0.5012], ["Ga", 0.1667, 0.8333, 0.5012], ["Ga", 0.0, 0.0, 0.5012], ["Ga", 0.1667, 0.3333, 0.5012], ["Ga", 0.3333, 0.6667, 0.5012], ["Ga", 0.3333, 0.1667, 0.5012], ["Ga", 0.5, 0.5, 0.5012], ["Ga", 0.6667, 0.8333, 0.5012], ["Ga", 0.5, 0.0, 0.5012], ["Ga", 0.6667, 0.3333, 0.5012], ["Ga", 0.8333, 0.6667, 0.5012], ["Ga", 0.8333, 0.1667, 0.5012], ["N", 0.1667, 0.6667, 0.4872], ["N", 0.3333, 1.0, 0.4872], ["N", 0.1667, 0.1667, 0.4872], ["N", 0.3333, 0.5, 0.4872], ["N", 0.5, 0.8333, 0.4872], ["N", 0.5, 0.3333, 0.4872], ["N", 0.6667, 0.6667, 0.4872], ["N", 0.8333, 1.0, 0.4872], ["N", 0.6667, 0.1667, 0.4872], ["N", 0.8333, 0.5, 0.4872], ["N", 0.0, 0.8333, 0.4872], ["N", 1.0, 0.3333, 0.4872], ["Ga", 0.1667, 0.6667, 0.4443], ["Ga", 0.3333, 1.0, 0.4443], ["Ga", 0.1667, 0.1667, 0.4443], ["Ga", 0.3333, 0.5, 0.4443], ["Ga", 0.5, 0.8333, 0.4443], ["Ga", 0.5, 0.3333, 0.4443], ["Ga", 0.6667, 0.6667, 0.4443], ["Ga", 0.8333, 1.0, 0.4443], ["Ga", 0.6667, 0.1667, 0.4443], ["Ga", 0.8333, 0.5, 0.4443], ["Ga", 0.0, 0.8333, 0.4443], ["Ga", 1.0, 0.3333, 0.4443], ["N", 0.0, 0.5, 0.4303], ["N", 0.1667, 0.8333, 0.4303], ["N", 0.0, 0.0, 0.4303], ["N", 0.1667, 0.3333, 0.4303], ["N", 0.3333, 0.6667, 0.4303], ["N", 0.3333, 0.1667, 0.4303], ["N", 0.5, 0.5, 0.4303], ["N", 0.6667, 0.8333, 0.4303], ["N", 0.5, 0.0, 0.4303], ["N", 0.6667, 0.3333, 0.4303], ["N", 0.8333, 0.6667, 0.4303], ["N", 0.8333, 0.1667, 0.4303], ["Ga", 0.0, 0.5, 0.3874], ["Ga", 0.1667, 0.8333, 0.3874], ["Ga", 0.0, 0.0, 0.3874], ["Ga", 0.1667, 0.3333, 0.3874], ["Ga", 0.3333, 0.6667, 0.3874], ["Ga", 0.3333, 0.1667, 0.3874], ["Ga", 0.5, 0.5, 0.3874], ["Ga", 0.6667, 0.8333, 0.3874], ["Ga", 0.5, 0.0, 0.3874], ["Ga", 0.6667, 0.3333, 0.3874], ["Ga", 0.8333, 0.6667, 0.3874], ["Ga", 0.8333, 0.1667, 0.3874], ["N", 0.1667, 0.6667, 0.3733], ["N", 0.3333, 1.0, 0.3733], ["N", 0.1667, 0.1667, 0.3733], ["N", 0.3333, 0.5, 0.3733], ["N", 0.5, 0.8333, 0.3733], ["N", 0.5, 0.3333, 0.3733], ["N", 0.6667, 0.6667, 0.3733], ["N", 0.8333, 1.0, 0.3733], ["N", 0.6667, 0.1667, 0.3733], ["N", 0.8333, 0.5, 0.3733], ["N", 0.0, 0.8333, 0.3733], ["N", 1.0, 0.3333, 0.3733], ["H", 0.3333, 1.0, 0.351], ["H", 0.1667, 0.1667, 0.351], ["H", 0.3333, 0.5, 0.351], ["H", 0.5, 0.8333, 0.351], ["H", 0.6667, 0.6667, 0.351], ["H", 0.6667, 0.1667, 0.351], ["H", 0.8333, 0.5, 0.351], ["H", 0.0, 0.8333, 0.351], ["H", 1.0, 0.3333, 0.351], ["Ga", 0.0031, 0.4996, 0.0004], ["Ga", 0.1722, 0.8402, 0.0041], ["Ga", 0.0091, 0.0001, 0.999], ["Ga", 0.1718, 0.3316, 0.0022], ["Ga", 0.3334, 0.6637, 0.0013], ["Ga", 0.343, 0.1701, 0.999], ["Ga", 0.5092, 0.496, 0.9965], ["Ga", 0.6641, 0.8253, 0.0008], ["Ga", 0.5084, 0.0004, 0.0016], ["Ga", 0.6787, 0.3312, 0.9985], ["Ga", 0.8356, 0.6695, 0.9985], ["Ga", 0.839, 0.1629, 0.001], ["N", 0.1681, 0.6685, 0.0153], ["N", 0.3427, 0.0044, 0.0143], ["N", 0.1747, 0.1667, 0.0143], ["N", 0.3407, 0.4986, 0.0133], ["N", 0.5005, 0.8306, 0.015], ["N", 0.5094, 0.3308, 0.0134], ["N", 0.6694, 0.6634, 0.0143], ["N", 0.8362, 0.994, 0.0131], ["N", 0.6746, 0.1654, 0.0149], ["N", 0.8373, 0.5033, 0.0131], ["N", 0.0014, 0.8329, 0.0146], ["N", 0.0028, 0.332, 0.0147], ["Ga", 0.1667, 0.6664, 0.0576], ["Ga", 0.3354, 0.0019, 0.0573], ["Ga", 0.168, 0.1663, 0.057], ["Ga", 0.3357, 0.5001, 0.0565], ["Ga", 0.5001, 0.8329, 0.0574], ["Ga", 0.5015, 0.3335, 0.056], ["Ga", 0.6666, 0.6653, 0.0566], ["Ga", 0.8336, 0.9988, 0.0565], ["Ga", 0.6678, 0.1673, 0.0573], ["Ga", 0.8332, 0.5007, 0.0562], ["Ga", 0.9987, 0.8328, 0.0572], ["Ga", 0.0001, 0.3333, 0.0573], ["N", 0.0, 0.5, 0.071], ["N", 0.1667, 0.8333, 0.071], ["N", 0.0, 0.0, 0.071], ["N", 0.1667, 0.3333, 0.071], ["N", 0.3333, 0.6667, 0.071], ["N", 0.3333, 0.1667, 0.071], ["N", 0.5, 0.5, 0.071], ["N", 0.6667, 0.8333, 0.071], ["N", 0.5, 0.0, 0.071], ["N", 0.6667, 0.3333, 0.071], ["N", 0.8333, 0.6667, 0.071], ["N", 0.8333, 0.1667, 0.071], ["Ga", 0.0, 0.5, 0.1139], ["Ga", 0.1667, 0.8333, 0.1139], ["Ga", 0.0, 0.0, 0.1139], ["Ga", 0.1667, 0.3333, 0.1139], ["Ga", 0.3333, 0.6667, 0.1139], ["Ga", 0.3333, 0.1667, 0.1139], ["Ga", 0.5, 0.5, 0.1139], ["Ga", 0.6667, 0.8333, 0.1139], ["Ga", 0.5, 0.0, 0.1139], ["Ga", 0.6667, 0.3333, 0.1139], ["Ga", 0.8333, 0.6667, 0.1139], ["Ga", 0.8333, 0.1667, 0.1139], ["N", 0.1667, 0.6667, 0.1279], ["N", 0.3333, 1.0, 0.1279], ["N", 0.1667, 0.1667, 0.1279], ["N", 0.3333, 0.5, 0.1279], ["N", 0.5, 0.8333, 0.1279], ["N", 0.5, 0.3333, 0.1279], ["N", 0.6667, 0.6667, 0.1279], ["N", 0.8333, 1.0, 0.1279], ["N", 0.6667, 0.1667, 0.1279], ["N", 0.8333, 0.5, 0.1279], ["N", 0.0, 0.8333, 0.1279], ["N", 1.0, 0.3333, 0.1279], ["Ga", 0.1667, 0.6667, 0.1708], ["Ga", 0.3333, 1.0, 0.1708], ["Ga", 0.1667, 0.1667, 0.1708], ["Ga", 0.3333, 0.5, 0.1708], ["Ga", 0.5, 0.8333, 0.1708], ["Ga", 0.5, 0.3333, 0.1708], ["Ga", 0.6667, 0.6667, 0.1708], ["Ga", 0.8333, 1.0, 0.1708], ["Ga", 0.6667, 0.1667, 0.1708], ["Ga", 0.8333, 0.5, 0.1708], ["Ga", 0.0, 0.8333, 0.1708], ["Ga", 1.0, 0.3333, 0.1708], ["N", 0.0, 0.5, 0.1848], ["N", 0.1667, 0.8333, 0.1848], ["N", 0.0, 0.0, 0.1848], ["N", 0.1667, 0.3333, 0.1848], ["N", 0.3333, 0.6667, 0.1848], ["N", 0.3333, 0.1667, 0.1848], ["N", 0.5, 0.5, 0.1848], ["N", 0.6667, 0.8333, 0.1848], ["N", 0.5, 0.0, 0.1848], ["N", 0.6667, 0.3333, 0.1848], ["N", 0.8333, 0.6667, 0.1848], ["N", 0.8333, 0.1667, 0.1848], ["Ga", 0.0, 0.5, 0.2278], ["Ga", 0.1667, 0.8333, 0.2278], ["Ga", 0.0, 0.0, 0.2278], ["Ga", 0.1667, 0.3333, 0.2278], ["Ga", 0.3333, 0.6667, 0.2278], ["Ga", 0.3333, 0.1667, 0.2278], ["Ga", 0.5, 0.5, 0.2278], ["Ga", 0.6667, 0.8333, 0.2278], ["Ga", 0.5, 0.0, 0.2278], ["Ga", 0.6667, 0.3333, 0.2278], ["Ga", 0.8333, 0.6667, 0.2278], ["Ga", 0.8333, 0.1667, 0.2278], ["N", 0.1667, 0.6667, 0.2418], ["N", 0.3333, 1.0, 0.2418], ["N", 0.1667, 0.1667, 0.2418], ["N", 0.3333, 0.5, 0.2418], ["N", 0.5, 0.8333, 0.2418], ["N", 0.5, 0.3333, 0.2418], ["N", 0.6667, 0.6667, 0.2418], ["N", 0.8333, 1.0, 0.2418], ["N", 0.6667, 0.1667, 0.2418], ["N", 0.8333, 0.5, 0.2418], ["N", 0.0, 0.8333, 0.2418], ["N", 1.0, 0.3333, 0.2418], ["H", 0.3333, 1.0, 0.2641], ["H", 0.1667, 0.1667, 0.2641], ["H", 0.3333, 0.5, 0.2641], ["H", 0.5, 0.8333, 0.2641], ["H", 0.6667, 0.6667, 0.2641], ["H", 0.6667, 0.1667, 0.2641], ["H", 0.8333, 0.5, 0.2641], ["H", 0.0, 0.8333, 0.2641], ["H", 1.0, 0.3333, 0.2641], ["O", 0.3271, 0.0144, 0.9109], ["O", 0.3116, 0.7312, 0.7596], ["Al", 0.6326, 0.5518, 0.7311], ["O", 0.9022, 0.3408, 0.7075], ["O", 0.3795, 0.637, 0.8392], ["O", 0.0776, 0.0054, 0.7527], ["Al", 0.9861, 0.3416, 0.6733], ["Al", 0.1578, 0.6681, 0.6687], ["Al", 0.4091, 0.2754, 0.8277], ["O", 0.5508, 0.0047, 0.8467], ["O", 0.696, 0.1431, 0.9028], ["O", 0.5373, 0.4658, 0.763], ["O", 0.9896, 0.8333, 0.7028], ["Al", 0.3914, 0.1762, 0.8933], ["Be", 0.0392, 0.9076, 0.8727], ["O", 0.8346, 0.7097, 0.9576], ["Be", 0.009, 0.8339, 0.6661], ["Al", 0.6915, 0.0385, 0.8708], ["O", 0.5484, 0.991, 0.9614], ["Al", 0.4165, 0.1551, 0.7801], ["O", 0.6732, 0.6693, 0.8059], ["N", 0.3077, 0.6678, 0.9597], ["Al", 0.2194, 0.1033, 0.7295], ["O", 0.3362, 0.2252, 0.6541], ["O", 0.1601, 0.7081, 0.9128], ["Al", 0.3011, 0.4101, 0.7057], ["N", 0.819, 0.884, 0.7569], ["O", 0.6056, 0.1732, 0.706], ["Al", 0.0628, 0.3713, 0.7323], ["O", 0.5572, 0.8439, 0.7994], ["Al", 0.8299, 0.7133, 0.8257], ["O", 0.161, 0.3325, 0.8537], ["O", 0.899, 0.0296, 0.6973], ["Be", 0.5497, 0.6496, 0.6768], ["Be", 0.6525, 0.1664, 0.7746], ["O", 0.7783, 0.8342, 0.9181], ["Al", 0.4875, 0.3481, 0.6712], ["O", 0.5428, 0.3056, 0.8018], ["Al", 0.7539, 0.3411, 0.7203], ["N", 0.0206, 0.5132, 0.9587], ["Al", 0.0066, 0.1614, 0.945], ["O", 0.7476, 0.3094, 0.758], ["Al", 0.3816, 0.9906, 0.842], ["O", 0.8688, 0.6955, 0.6537], ["Al", 0.3223, 0.8528, 0.9005], ["O", 0.0624, 0.9075, 0.9089], ["Al", 0.1289, 0.8153, 0.7185], ["N", 0.5666, 0.5283, 0.6571], ["O", 0.5931, 0.6091, 0.9009], ["Al", 0.4079, 0.7026, 0.7293], ["Al", 0.5046, 0.8154, 0.8385], ["O", 0.4117, 0.6091, 0.697], ["O", 0.956, 0.3605, 0.8145], ["O", 0.1461, 0.3253, 0.9609], ["O", 0.1406, 0.4062, 0.6968], ["O", 0.3261, 0.3669, 0.8053], ["Al", 0.657, 0.6607, 0.9407], ["N", 0.5461, 0.4847, 0.9569], ["Be", 0.8124, 0.2319, 0.829], ["Al", 0.3245, 0.4637, 0.8362], ["Al", 0.8981, 0.3091, 0.778], ["O", 0.6177, 0.3044, 0.6552], ["Al", 0.6725, 0.5066, 0.7894], ["O", 0.7462, 0.1623, 0.7977], ["O", 0.0801, 0.6345, 0.8074], ["O", 0.8525, 0.7702, 0.8622], ["Al", 0.6906, 0.14, 0.9431], ["O", 0.0274, 0.1038, 0.8049], ["Al", 0.0562, 0.5415, 0.8955], ["Al", 0.6502, 0.7758, 0.778], ["Al", 0.1638, 0.3088, 0.8924], ["O", 0.8459, 0.1489, 0.9589], ["Al", 0.1705, 0.7419, 0.8375], ["Al", 0.6479, 0.1714, 0.6683], ["Al", 0.1037, 0.9936, 0.8208], ["O", 0.1336, 0.8054, 0.6551], ["O", 0.3396, 0.216, 0.7553], ["O", 0.4062, 0.1522, 0.8562], ["Al", 0.4788, 0.8388, 0.6713], ["O", 0.8805, 0.439, 0.909], ["O", 0.7259, 0.4774, 0.7064], ["Al", 0.845, 0.8736, 0.7149], ["O", 0.0728, 0.7612, 0.7547], ["Al", 0.9308, 0.8658, 0.9351], ["Al", 0.1752, 0.4848, 0.9464], ["Al", 0.1562, 0.6979, 0.9511], ["Al", 0.4625, 0.0222, 0.7239], ["O", 0.3256, 0.8687, 0.8121], ["Al", 0.3565, 0.379, 0.7672], ["O", 0.6995, 0.697, 0.7029], ["N", 0.0417, 0.0217, 0.9579], ["O", 0.8478, 0.1356, 0.8506], ["O", 0.5349, 0.6901, 0.7493], ["Al", 0.5427, 0.3255, 0.9446], ["O", 0.3232, 0.7177, 0.6532], ["Be", 0.8638, 0.4269, 0.9433], ["O", 0.0329, 0.503, 0.6539], ["O", 0.2901, 0.0974, 0.8092], ["O", 0.0162, 0.1779, 0.9079], ["N", 0.5666, 0.3226, 0.903], ["Al", 0.0536, 0.1155, 0.6771], ["O", 0.2856, 0.9901, 0.7183], ["O", 0.9685, 0.2191, 0.7561], ["Al", 0.7263, 0.3162, 0.889], ["O", 0.0343, 0.4724, 0.7587], ["O", 0.5257, 0.0043, 0.6549], ["Al", 0.9267, 0.4889, 0.8306], ["O", 0.7852, 0.6199, 0.7585], ["O", 0.1913, 0.2014, 0.7034], ["O", 0.3168, 0.2937, 0.8999], ["N", 0.4905, 0.0499, 0.7645], ["O", 0.0377, 0.9819, 0.6532], ["O", 0.2569, 0.4211, 0.7439], ["O", 0.1621, 0.4636, 0.9073], ["O", 0.8154, 0.2184, 0.6551], ["O", 0.0633, 0.0483, 0.8561], ["Al", 0.9641, 0.0633, 0.7678], ["O", 0.1329, 0.8793, 0.847], ["Al", 0.1245, 0.6463, 0.7702], ["Al", 0.9357, 0.799, 0.765], ["O", 0.363, 0.1684, 0.9573], ["O", 0.17, 0.6928, 0.7058], ["Al", 0.4828, 0.8134, 0.9471], ["O", 0.4709, 0.8732, 0.7098], ["N", 0.7002, 0.3082, 0.9566], ["O", 0.6055, 0.7703, 0.9615], ["O", 0.8067, 0.5446, 0.8177], ["O", 0.0467, 0.5869, 0.8597], ["O", 0.601, 0.7939, 0.6578], ["Al", 0.0131, 0.1639, 0.8405], ["Al", 0.4963, 0.4361, 0.89], ["O", 0.1779, 0.8583, 0.9623], ["O", 0.3157, 0.8282, 0.8634], ["O", 0.4526, 0.4221, 0.8524], ["O", 0.0625, 0.2482, 0.6524], ["Al", 0.2031, 0.0083, 0.9397], ["O", 0.4615, 0.4014, 0.7072], ["O", 0.9668, 0.8367, 0.8034], ["Al", 0.7179, 0.7688, 0.8831], ["Al", 0.7353, 0.5922, 0.677], ["Al", 0.4288, 0.8753, 0.7826], ["O", 0.7809, 0.3338, 0.8525], ["O", 0.6472, 0.8578, 0.8646], ["O", 0.4681, 0.8482, 0.9114]]}, "structure_after_r2scan": {"lattice_angstrom": [[9.567, 5.524, 0.0], [-9.567, 5.524, 0.0], [0.0, 0.0, 45.614]], "sites_fractional": [["Ga", 0.9981, 0.4991, 0.6133], ["Ga", 0.1619, 0.8339, 0.6147], ["Ga", 0.0003, 0.9978, 0.6144], ["Ga", 0.1548, 0.3216, 0.6163], ["Ga", 0.3283, 0.6676, 0.614], ["Ga", 0.3306, 0.1733, 0.6159], ["Ga", 0.5077, 0.5049, 0.6175], ["Ga", 0.6581, 0.8283, 0.6176], ["Ga", 0.4969, 0.9989, 0.6134], ["Ga", 0.658, 0.3319, 0.6142], ["Ga", 0.8338, 0.6703, 0.6138], ["Ga", 0.8319, 0.1709, 0.6159], ["N", 0.163, 0.6675, 0.5999], ["N", 0.3307, 0.0027, 0.6024], ["N", 0.1629, 0.1649, 0.6], ["N", 0.3294, 0.4965, 0.6046], ["N", 0.4973, 0.8325, 0.6006], ["N", 0.4978, 0.3372, 0.5999], ["N", 0.6678, 0.6723, 0.6007], ["N", 0.8279, 0.9988, 0.6041], ["N", 0.6632, 0.1668, 0.6007], ["N", 0.829, 0.4982, 0.6019], ["N", 0.9985, 0.833, 0.5992], ["N", 0.9965, 0.3328, 0.6], ["Ga", 0.1663, 0.6671, 0.5577], ["Ga", 0.3327, 0.0009, 0.5588], ["Ga", 0.1666, 0.1668, 0.558], ["Ga", 0.3329, 0.4986, 0.5597], ["Ga", 0.5004, 0.8333, 0.558], ["Ga", 0.4995, 0.3341, 0.5581], ["Ga", 0.6665, 0.6676, 0.5584], ["Ga", 0.8321, 0.9994, 0.5595], ["Ga", 0.6667, 0.1671, 0.5581], ["Ga", 0.8325, 0.4997, 0.5584], ["Ga", 0.0, 0.8334, 0.5575], ["Ga", 0.9999, 0.333, 0.5579], ["N", 0.0, 0.5, 0.5441], ["N", 0.1667, 0.8333, 0.5441], ["N", 0.0, 0.0, 0.5441], ["N", 0.1667, 0.3333, 0.5441], ["N", 0.3333, 0.6667, 0.5441], ["N", 0.3333, 0.1667, 0.5441], ["N", 0.5, 0.5, 0.5441], ["N", 0.6667, 0.8333, 0.5441], ["N", 0.5, 0.0, 0.5441], ["N", 0.6667, 0.3333, 0.5441], ["N", 0.8333, 0.6667, 0.5441], ["N", 0.8333, 0.1667, 0.5441], ["Ga", 0.0, 0.5, 0.5012], ["Ga", 0.1667, 0.8333, 0.5012], ["Ga", 0.0, 0.0, 0.5012], ["Ga", 0.1667, 0.3333, 0.5012], ["Ga", 0.3333, 0.6667, 0.5012], ["Ga", 0.3333, 0.1667, 0.5012], ["Ga", 0.5, 0.5, 0.5012], ["Ga", 0.6667, 0.8333, 0.5012], ["Ga", 0.5, 0.0, 0.5012], ["Ga", 0.6667, 0.3333, 0.5012], ["Ga", 0.8333, 0.6667, 0.5012], ["Ga", 0.8333, 0.1667, 0.5012], ["N", 0.1667, 0.6667, 0.4872], ["N", 0.3333, 1.0, 0.4872], ["N", 0.1667, 0.1667, 0.4872], ["N", 0.3333, 0.5, 0.4872], ["N", 0.5, 0.8333, 0.4872], ["N", 0.5, 0.3333, 0.4872], ["N", 0.6667, 0.6667, 0.4872], ["N", 0.8333, 1.0, 0.4872], ["N", 0.6667, 0.1667, 0.4872], ["N", 0.8333, 0.5, 0.4872], ["N", 0.0, 0.8333, 0.4872], ["N", 1.0, 0.3333, 0.4872], ["Ga", 0.1667, 0.6667, 0.4443], ["Ga", 0.3333, 1.0, 0.4443], ["Ga", 0.1667, 0.1667, 0.4443], ["Ga", 0.3333, 0.5, 0.4443], ["Ga", 0.5, 0.8333, 0.4443], ["Ga", 0.5, 0.3333, 0.4443], ["Ga", 0.6667, 0.6667, 0.4443], ["Ga", 0.8333, 1.0, 0.4443], ["Ga", 0.6667, 0.1667, 0.4443], ["Ga", 0.8333, 0.5, 0.4443], ["Ga", 0.0, 0.8333, 0.4443], ["Ga", 1.0, 0.3333, 0.4443], ["N", 0.0, 0.5, 0.4303], ["N", 0.1667, 0.8333, 0.4303], ["N", 0.0, 0.0, 0.4303], ["N", 0.1667, 0.3333, 0.4303], ["N", 0.3333, 0.6667, 0.4303], ["N", 0.3333, 0.1667, 0.4303], ["N", 0.5, 0.5, 0.4303], ["N", 0.6667, 0.8333, 0.4303], ["N", 0.5, 0.0, 0.4303], ["N", 0.6667, 0.3333, 0.4303], ["N", 0.8333, 0.6667, 0.4303], ["N", 0.8333, 0.1667, 0.4303], ["Ga", 0.0, 0.5, 0.3874], ["Ga", 0.1667, 0.8333, 0.3874], ["Ga", 0.0, 0.0, 0.3874], ["Ga", 0.1667, 0.3333, 0.3874], ["Ga", 0.3333, 0.6667, 0.3874], ["Ga", 0.3333, 0.1667, 0.3874], ["Ga", 0.5, 0.5, 0.3874], ["Ga", 0.6667, 0.8333, 0.3874], ["Ga", 0.5, 0.0, 0.3874], ["Ga", 0.6667, 0.3333, 0.3874], ["Ga", 0.8333, 0.6667, 0.3874], ["Ga", 0.8333, 0.1667, 0.3874], ["N", 0.1667, 0.6667, 0.3733], ["N", 0.3333, 1.0, 0.3733], ["N", 0.1667, 0.1667, 0.3733], ["N", 0.3333, 0.5, 0.3733], ["N", 0.5, 0.8333, 0.3733], ["N", 0.5, 0.3333, 0.3733], ["N", 0.6667, 0.6667, 0.3733], ["N", 0.8333, 1.0, 0.3733], ["N", 0.6667, 0.1667, 0.3733], ["N", 0.8333, 0.5, 0.3733], ["N", 0.0, 0.8333, 0.3733], ["N", 1.0, 0.3333, 0.3733], ["H", 0.3333, 1.0, 0.351], ["H", 0.1667, 0.1667, 0.351], ["H", 0.3333, 0.5, 0.351], ["H", 0.5, 0.8333, 0.351], ["H", 0.6667, 0.6667, 0.351], ["H", 0.6667, 0.1667, 0.351], ["H", 0.8333, 0.5, 0.351], ["H", 0.0, 0.8333, 0.351], ["H", 1.0, 0.3333, 0.351], ["Ga", 0.0015, 0.5004, 0.0001], ["Ga", 0.171, 0.8409, 0.0039], ["Ga", 0.0073, 0.0007, 0.9987], ["Ga", 0.1702, 0.332, 0.0019], ["Ga", 0.3311, 0.6636, 0.0009], ["Ga", 0.3416, 0.1707, 0.9986], ["Ga", 0.5086, 0.4969, 0.9962], ["Ga", 0.6618, 0.8254, 0.0007], ["Ga", 0.5073, 0.0013, 0.0016], ["Ga", 0.6771, 0.3314, 0.9982], ["Ga", 0.8341, 0.6712, 0.9981], ["Ga", 0.8372, 0.1635, 0.0007], ["N", 0.1666, 0.6692, 0.0152], ["N", 0.3416, 0.0051, 0.0142], ["N", 0.1736, 0.1672, 0.0141], ["N", 0.3393, 0.499, 0.0131], ["N", 0.4987, 0.8308, 0.0149], ["N", 0.5081, 0.3311, 0.0133], ["N", 0.6685, 0.6645, 0.0143], ["N", 0.8345, 0.9945, 0.0129], ["N", 0.6737, 0.1662, 0.0148], ["N", 0.8358, 0.5042, 0.0128], ["N", 0.0004, 0.8338, 0.0144], ["N", 0.0014, 0.3324, 0.0145], ["Ga", 0.1664, 0.6665, 0.0575], ["Ga", 0.3353, 0.002, 0.0572], ["Ga", 0.1679, 0.1665, 0.0568], ["Ga", 0.3354, 0.5, 0.0563], ["Ga", 0.4998, 0.8329, 0.0573], ["Ga", 0.5012, 0.3334, 0.0559], ["Ga", 0.6666, 0.6655, 0.0565], ["Ga", 0.8334, 0.9989, 0.0564], ["Ga", 0.6678, 0.1675, 0.0572], ["Ga", 0.8331, 0.501, 0.0561], ["Ga", 0.9984, 0.8328, 0.057], ["Ga", 0.9999, 0.3333, 0.0572], ["N", 0.0, 0.5, 0.071], ["N", 0.1667, 0.8333, 0.071], ["N", 0.0, 0.0, 0.071], ["N", 0.1667, 0.3333, 0.071], ["N", 0.3333, 0.6667, 0.071], ["N", 0.3333, 0.1667, 0.071], ["N", 0.5, 0.5, 0.071], ["N", 0.6667, 0.8333, 0.071], ["N", 0.5, 0.0, 0.071], ["N", 0.6667, 0.3333, 0.071], ["N", 0.8333, 0.6667, 0.071], ["N", 0.8333, 0.1667, 0.071], ["Ga", 0.0, 0.5, 0.1139], ["Ga", 0.1667, 0.8333, 0.1139], ["Ga", 0.0, 0.0, 0.1139], ["Ga", 0.1667, 0.3333, 0.1139], ["Ga", 0.3333, 0.6667, 0.1139], ["Ga", 0.3333, 0.1667, 0.1139], ["Ga", 0.5, 0.5, 0.1139], ["Ga", 0.6667, 0.8333, 0.1139], ["Ga", 0.5, 0.0, 0.1139], ["Ga", 0.6667, 0.3333, 0.1139], ["Ga", 0.8333, 0.6667, 0.1139], ["Ga", 0.8333, 0.1667, 0.1139], ["N", 0.1667, 0.6667, 0.1279], ["N", 0.3333, 1.0, 0.1279], ["N", 0.1667, 0.1667, 0.1279], ["N", 0.3333, 0.5, 0.1279], ["N", 0.5, 0.8333, 0.1279], ["N", 0.5, 0.3333, 0.1279], ["N", 0.6667, 0.6667, 0.1279], ["N", 0.8333, 1.0, 0.1279], ["N", 0.6667, 0.1667, 0.1279], ["N", 0.8333, 0.5, 0.1279], ["N", 0.0, 0.8333, 0.1279], ["N", 1.0, 0.3333, 0.1279], ["Ga", 0.1667, 0.6667, 0.1708], ["Ga", 0.3333, 1.0, 0.1708], ["Ga", 0.1667, 0.1667, 0.1708], ["Ga", 0.3333, 0.5, 0.1708], ["Ga", 0.5, 0.8333, 0.1708], ["Ga", 0.5, 0.3333, 0.1708], ["Ga", 0.6667, 0.6667, 0.1708], ["Ga", 0.8333, 1.0, 0.1708], ["Ga", 0.6667, 0.1667, 0.1708], ["Ga", 0.8333, 0.5, 0.1708], ["Ga", 0.0, 0.8333, 0.1708], ["Ga", 1.0, 0.3333, 0.1708], ["N", 0.0, 0.5, 0.1848], ["N", 0.1667, 0.8333, 0.1848], ["N", 0.0, 0.0, 0.1848], ["N", 0.1667, 0.3333, 0.1848], ["N", 0.3333, 0.6667, 0.1848], ["N", 0.3333, 0.1667, 0.1848], ["N", 0.5, 0.5, 0.1848], ["N", 0.6667, 0.8333, 0.1848], ["N", 0.5, 0.0, 0.1848], ["N", 0.6667, 0.3333, 0.1848], ["N", 0.8333, 0.6667, 0.1848], ["N", 0.8333, 0.1667, 0.1848], ["Ga", 0.0, 0.5, 0.2278], ["Ga", 0.1667, 0.8333, 0.2278], ["Ga", 0.0, 0.0, 0.2278], ["Ga", 0.1667, 0.3333, 0.2278], ["Ga", 0.3333, 0.6667, 0.2278], ["Ga", 0.3333, 0.1667, 0.2278], ["Ga", 0.5, 0.5, 0.2278], ["Ga", 0.6667, 0.8333, 0.2278], ["Ga", 0.5, 0.0, 0.2278], ["Ga", 0.6667, 0.3333, 0.2278], ["Ga", 0.8333, 0.6667, 0.2278], ["Ga", 0.8333, 0.1667, 0.2278], ["N", 0.1667, 0.6667, 0.2418], ["N", 0.3333, 1.0, 0.2418], ["N", 0.1667, 0.1667, 0.2418], ["N", 0.3333, 0.5, 0.2418], ["N", 0.5, 0.8333, 0.2418], ["N", 0.5, 0.3333, 0.2418], ["N", 0.6667, 0.6667, 0.2418], ["N", 0.8333, 1.0, 0.2418], ["N", 0.6667, 0.1667, 0.2418], ["N", 0.8333, 0.5, 0.2418], ["N", 0.0, 0.8333, 0.2418], ["N", 1.0, 0.3333, 0.2418], ["H", 0.3333, 1.0, 0.2641], ["H", 0.1667, 0.1667, 0.2641], ["H", 0.3333, 0.5, 0.2641], ["H", 0.5, 0.8333, 0.2641], ["H", 0.6667, 0.6667, 0.2641], ["H", 0.6667, 0.1667, 0.2641], ["H", 0.8333, 0.5, 0.2641], ["H", 0.0, 0.8333, 0.2641], ["H", 1.0, 0.3333, 0.2641], ["O", 0.3225, 0.0147, 0.9103], ["O", 0.3067, 0.7287, 0.7591], ["Al", 0.6322, 0.5537, 0.7319], ["O", 0.8985, 0.3392, 0.7073], ["O", 0.3631, 0.6318, 0.8376], ["O", 0.074, 0.0041, 0.7528], ["Al", 0.9833, 0.3393, 0.6734], ["Al", 0.1535, 0.6662, 0.6687], ["Al", 0.4066, 0.2772, 0.8281], ["O", 0.5384, 0.0122, 0.8465], ["O", 0.6906, 0.1442, 0.9023], ["O", 0.533, 0.465, 0.763], ["O", 0.9862, 0.8323, 0.7027], ["Al", 0.3871, 0.179, 0.8935], ["Be", 0.0411, 0.9119, 0.8732], ["O", 0.8316, 0.713, 0.9573], ["Be", 0.0052, 0.8318, 0.6662], ["Al", 0.6795, 0.0388, 0.8694], ["O", 0.546, 0.9926, 0.9615], ["Al", 0.4166, 0.1541, 0.7803], ["O", 0.6682, 0.6682, 0.8058], ["N", 0.3035, 0.6677, 0.9593], ["Al", 0.2164, 0.1012, 0.73], ["O", 0.334, 0.2219, 0.6538], ["O", 0.1565, 0.7092, 0.9123], ["Al", 0.2978, 0.4067, 0.7061], ["N", 0.8151, 0.8826, 0.7572], ["O", 0.6018, 0.171, 0.7061], ["Al", 0.0597, 0.3698, 0.7323], ["O", 0.5498, 0.8419, 0.8001], ["Al", 0.8227, 0.7117, 0.8261], ["O", 0.1544, 0.3285, 0.8536], ["O", 0.8941, 0.0266, 0.6969], ["Be", 0.5463, 0.6467, 0.677], ["Be", 0.6512, 0.1608, 0.7744], ["O", 0.7734, 0.8372, 0.9177], ["Al", 0.484, 0.3445, 0.6715], ["O", 0.5391, 0.306, 0.802], ["Al", 0.7507, 0.3392, 0.7206], ["N", 0.0168, 0.5148, 0.9582], ["Al", 0.0034, 0.1623, 0.9447], ["O", 0.7444, 0.3052, 0.7581], ["Al", 0.3613, 0.9903, 0.841], ["O", 0.8645, 0.6933, 0.6539], ["Al", 0.3192, 0.8533, 0.8998], ["O", 0.059, 0.9093, 0.9086], ["Al", 0.1236, 0.813, 0.7187], ["N", 0.5636, 0.5252, 0.6573], ["O", 0.5873, 0.6118, 0.9009], ["Al", 0.4055, 0.7008, 0.7294], ["Al", 0.4803, 0.8145, 0.8393], ["O", 0.4081, 0.6066, 0.6972], ["O", 0.9517, 0.3594, 0.8144], ["O", 0.142, 0.3265, 0.9608], ["O", 0.1372, 0.4024, 0.6968], ["O", 0.3197, 0.3604, 0.8055], ["Al", 0.6535, 0.6633, 0.9403], ["N", 0.5459, 0.4871, 0.9567], ["Be", 0.8089, 0.2296, 0.8286], ["Al", 0.3165, 0.4608, 0.8357], ["Al", 0.8957, 0.307, 0.7779], ["O", 0.6149, 0.301, 0.6551], ["Al", 0.6672, 0.5059, 0.7897], ["O", 0.7461, 0.157, 0.7972], ["O", 0.0734, 0.6317, 0.8071], ["O", 0.844, 0.7707, 0.8623], ["Al", 0.6865, 0.14, 0.9425], ["O", 0.025, 0.1018, 0.8049], ["Al", 0.0514, 0.5422, 0.8952], ["Al", 0.6453, 0.777, 0.7787], ["Al", 0.1599, 0.3103, 0.8923], ["O", 0.843, 0.1507, 0.9586], ["Al", 0.1687, 0.7355, 0.8371], ["Al", 0.6459, 0.1693, 0.6686], ["Al", 0.1009, 0.9918, 0.8206], ["O", 0.1292, 0.8026, 0.6547], ["O", 0.3375, 0.2132, 0.7556], ["O", 0.395, 0.1545, 0.8565], ["Al", 0.4753, 0.8359, 0.6715], ["O", 0.8758, 0.4403, 0.9086], ["O", 0.7217, 0.4749, 0.7068], ["Al", 0.8416, 0.8727, 0.7154], ["O", 0.0682, 0.7597, 0.7549], ["Al", 0.9262, 0.868, 0.9344], ["Al", 0.1701, 0.4853, 0.946], ["Al", 0.1527, 0.6992, 0.9505], ["Al", 0.4585, 0.0202, 0.724], ["O", 0.3209, 0.861, 0.8122], ["Al", 0.3526, 0.3752, 0.7675], ["O", 0.6965, 0.6952, 0.7031], ["N", 0.0391, 0.0229, 0.9575], ["O", 0.8409, 0.1313, 0.8503], ["O", 0.5333, 0.6916, 0.7495], ["Al", 0.5416, 0.3284, 0.9441], ["O", 0.3194, 0.7165, 0.6532], ["Be", 0.8595, 0.4282, 0.9428], ["O", 0.0314, 0.5005, 0.6537], ["O", 0.2895, 0.0894, 0.8094], ["O", 0.0133, 0.178, 0.9077], ["N", 0.5635, 0.3256, 0.9026], ["Al", 0.0501, 0.1123, 0.6772], ["O", 0.2815, 0.987, 0.7185], ["O", 0.9656, 0.2172, 0.7558], ["Al", 0.7217, 0.3167, 0.8885], ["O", 0.0309, 0.4706, 0.7585], ["O", 0.5247, 0.0019, 0.6549], ["Al", 0.9207, 0.4874, 0.8303], ["O", 0.7823, 0.618, 0.7589], ["O", 0.1876, 0.197, 0.7034], ["O", 0.3139, 0.2978, 0.9002], ["N", 0.4882, 0.0474, 0.7645], ["O", 0.0337, 0.9792, 0.6531], ["O", 0.2533, 0.4174, 0.7441], ["O", 0.1561, 0.4637, 0.907], ["O", 0.8131, 0.2168, 0.655], ["O", 0.0595, 0.045, 0.8557], ["Al", 0.9603, 0.0615, 0.7679], ["O", 0.1433, 0.8843, 0.8472], ["Al", 0.1201, 0.6445, 0.7701], ["Al", 0.9312, 0.7972, 0.7657], ["O", 0.3604, 0.1692, 0.957], ["O", 0.1603, 0.6886, 0.7057], ["Al", 0.4791, 0.8146, 0.9471], ["O", 0.466, 0.8707, 0.7097], ["N", 0.6972, 0.3088, 0.9563], ["O", 0.6015, 0.7711, 0.9615], ["O", 0.8003, 0.5435, 0.8181], ["O", 0.0412, 0.5859, 0.8594], ["O", 0.5959, 0.7895, 0.6577], ["Al", 0.0072, 0.1601, 0.8406], ["Al", 0.4926, 0.4392, 0.8898], ["O", 0.1755, 0.8593, 0.9621], ["O", 0.3166, 0.82, 0.8628], ["O", 0.4488, 0.4259, 0.8522], ["O", 0.06, 0.2458, 0.6524], ["Al", 0.2, 0.0087, 0.9394], ["O", 0.4559, 0.3965, 0.707], ["O", 0.9633, 0.8337, 0.8042], ["Al", 0.7091, 0.7729, 0.8826], ["Al", 0.7323, 0.5898, 0.6776], ["Al", 0.4243, 0.8722, 0.7824], ["O", 0.7765, 0.332, 0.852], ["O", 0.6306, 0.8566, 0.8645], ["O", 0.4641, 0.8508, 0.9117]]}, "definitions": "The barrier for holes is the channel's valence edge less the insulator's, and that for electrons is the insulator's conduction edge less the channel's. By our own rule, the glass's valence edge passes over one filled level for every 20 anions, which in oxides usually puts it 0.2 to 0.7 eV under the highest, and with nitrogen can put it further. Its conduction edge passes over up to as many empty levels that are spread over fewer than ten atoms.", "run_times": ["r²SCAN and HSE06 on the channel's crystal (4 atoms): 11 s on 16 vCPUs (Intel Xeon).", "melt, quench and vibrations of the glass with PET-MAD, 6 runs (124 atoms): 2,206 to 2,318 s each on 4 vCPUs (AMD EPYC).", "r²SCAN relaxation of the glass in the DFT code, 6 runs (124 atoms): 86 to 354 s each on 16 vCPUs (AMD EPYC, Intel Xeon).", "levels of the glass in the DFT code, once with HSE06 and twice with dielectric-dependent PBE0, 6 runs (124 atoms): 117 to 276 s each on 16 vCPUs (AMD EPYC, Intel Xeon).", "melt and quench of the insulator on the channel with PET-MAD, 10 runs (312 atoms): 999 to 1,919 s each on 16 vCPUs (AMD EPYC, Intel Xeon).", "r²SCAN relaxation of the stack in the DFT code, 10 runs (402 atoms): 303 to 909 s each on 16 vCPUs (AMD EPYC, Intel Xeon)."]}